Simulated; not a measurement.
{"formula": "LiTlY2Cl8", "space_group": "P2/m", "property": "orbital make-up of the electronic states", "method": {"name": "r²SCAN+rVV10, with Löwdin's projections of the states", "program": "our DFT code", "known_error": "In our tests on 61 crystals, our DFT code and VASP agreed within 0.05 eV on a centre and 1 point on a share nine times in ten, but another choice of orbitals often changes a share by 10 to 60% of itself, and typically moves a centre by 0.1 eV, or by 0.3 for an early metal's d and 0.7 for a metal's p."}, "notes": ["Our DFT code projects the states on free atoms' orbitals, made orthogonal by Löwdin's method, and our own script averages over energy, so counts and shares are approximate.", "A shell's centre is the mean energy of the middle 80% of its filled states, over all its element's atoms, and its marks are the means around their 10% and 90% points. Its count includes its share of the bonds, so a formally empty shell has one too.", "Energies are from the valence-band top, and states are counted down to −17 eV. A shell may have gaps between its marks, so its centre is a mean and needn't be a level. Weight in a distant band can pull a mark far out, and the centre too.", "The shares of the highest filled and the lowest empty state are means over any states that are degenerate with them. Those within 0.3 eV can differ, since a flatter band nearby can outweigh that state.", "The rest of the states lies in shells that aren't named, such as most elements' outer s, or in no orbital, as between the atoms. Most metals' empty p shells aren't projected on, so their neighbours' counts and shares take in part of that weight.", "The d shell of Y is wide enough to take in part of the neighbours' states, so its weight in the filled states can be too high.", "These states are calculated without spin–orbit coupling, which would split Tl 6p.", "The remaining notes are on the crystal's structure and ground state.", "The gap of a halide in r²SCAN+rVV10 is typically 25 to 35% too narrow, by our tests."], "structure": {"cell": {"a": 6.294, "b": 8.224, "c": 6.511, "beta": 94.92}, "sites": [["Li", "1a", 0, 0, 0], ["Tl", "1b", 0, 0.5, 0], ["Y", "2l", 0.5, 0.2405, 0.5], ["Cl", "2m", 0.2668, 0, 0.6467], ["Cl", "2n", 0.276, 0.5, 0.619], ["Cl", "4o", 0.2566, 0.211, 0.1615]], "relaxed_in": "r²SCAN+rVV10", "starting_structure": "a calculated one from the Alexandria database"}, "values": {"filled_shells": {"Tl 6s": {"electrons_per_atom": 2.0, "centre_eV": -2.88, "lower_mark_eV": -4.9, "upper_mark_eV": -0.2}, "Tl 6p": {"electrons_per_atom": 0.8, "centre_eV": null, "lower_mark_eV": null, "upper_mark_eV": -1.8}, "Y 4d": {"electrons_per_atom": 1.5, "centre_eV": null, "lower_mark_eV": null, "upper_mark_eV": -2.1}, "Cl 3p": {"electrons_per_atom": 5.5, "centre_eV": -2.59, "lower_mark_eV": -3.8, "upper_mark_eV": -1.5}}, "shares_within_0.3_eV_of_the_valence_band_top_percent": {"Cl 3p": 59, "Tl 6s": 36, "Y 4d": 3, "the rest": 2}, "shares_within_0.3_eV_of_the_conduction_band_bottom_percent": {"Y 4d": 83, "Cl 3p": 6, "Tl 6p": 1, "the rest": 9}, "shares_of_the_highest_filled_state_percent": {"Cl 3p": 62, "Tl 6s": 35, "Y 4d": 1, "the rest": 1}, "shares_of_the_lowest_empty_state_percent": {"Y 4d": 83, "Cl 3p": 6, "Tl 6p": 1, "the rest": 11}}, "ground_state": {"method": "r²SCAN+rVV10", "program": "our DFT code", "energy_above_hull_meV_per_atom": 84, "magnetic_order": "none"}, "notes_on_the_results": {"notes": ["Part of Tl 6p lies far down, among the s bands, which pull its lower mark down to −14.7 eV, and can pull its centre too, which comes out at −5.49 eV, so neither is given as a value.", "Part of Y 4d lies far down, among the s bands, which pull its lower mark down to −14.8 eV, and can pull its centre too, which comes out at −4.62 eV, so neither is given as a value."]}, "run_times": {"this_property": ["Our DFT code, r²SCAN+rVV10 single point with density of states (12 atoms, 48 k-points, 567-point k-mesh for the density of states): 29 s on 16 vCPUs (Intel Xeon)."]}}